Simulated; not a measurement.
{"formula": "MgPdAu2", "space_group": "I-4m2", "property": "plasma frequency and Fermi velocity", "method": {"name": "r²SCAN", "program": "The DFT code and BoltzTraP2 26.3.1", "known_error": "In our tests on 28 metals, its plasma frequencies missed the measured ones by 13% in the median and were mostly too high, most of all in the magnets Fe and FeSn, at 1.7 and 2.6 times the measured."}, "notes": ["BoltzTraP2 interpolated the bands from 278 irreducible k-points. The sums over the Fermi surface are at 300 K, without spin–orbit coupling. The plasma frequency is Drude's, unscreened. All electrons are taken to have one mean free path λ, which isn't calculated. Correlations that make electrons heavier are left out."], "structure": {"cell": {"a": 4.041, "c": 8.091}, "sites": [["Mg", "2a", 0, 0, 0], ["Pd", "2c", 0, 0.5, 0.25], ["Au", "2b", 0, 0, 0.5], ["Au", "2d", 0, 0.5, 0.75]], "relaxed_in": "r²SCAN", "starting_structure": "a calculated one from the Alexandria database"}, "values": {"plasma_frequency_eV": 6.7, "rms_fermi_velocity_1e5_m_per_s": 11.0, "resistivity_times_mean_free_path_1e-16_ohm_m2": 12.2, "lowest_plasma_frequency_eV": 5.79, "highest_plasma_frequency_eV": 8.23, "resistivity_times_mean_free_path_along_best_axis_1e-16_ohm_m2": 8.09, "resistivity_times_mean_free_path_along_worst_axis_1e-16_ohm_m2": 16.3}, "ground_state": {"method": "r²SCAN", "program": "dft", "energy_above_hull_meV_per_atom": 33, "magnetic_order": "none"}, "notes_on_the_results": {"notes": ["The plasma frequency is 5.79 eV in the ab plane and 8.23 along c, with a root mean square of 6.70. On their own k-mesh, these sums have 0.23 states per eV and atom at the Fermi level.", "The resistivity times λ is 16.3 × 10⁻¹⁶ Ω m² in the ab plane and 8.09 along c, with a harmonic mean of 12.2.", "The remaining notes are on the crystal's structure and ground state.", "The crystal lies 33 meV per atom above another structure of this formula, one from Alexandria in space group P4/mmm."]}, "run_times": {"this_property": ["r²SCAN single point with band energies, 3 runs (4 atoms, 800 k-points): from 19 s (bands at 105 k-points) to 30 s (bands at 320 k-points) on 4 vCPUs (Intel Xeon), summing to 78 s.", "BoltzTraP2, band interpolation and Boltzmann transport, 2 runs (4 atoms, 3 bands): 6 s (105 irreducible k-points) and 6 s (278 irreducible k-points) on 4 vCPUs (AMD EPYC).", "Together these used 6.0 vCPU-minutes."]}}